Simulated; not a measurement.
{"formula": "C8H12Cl3N5Os", "space_group": "C2/c", "property": "Bader charges", "method": {"name": "r²SCAN+rVV10, with Bader's analysis of the density", "program": "our DFT code", "known_error": "In our tests on over 100 crystals, our DFT code's and VASP's mean charges of an element differed by 0.01 e in the median, and by about 0.3 e at most, in perchlorates, where our DFT code's match a calculation with all the electrons."}, "notes": ["Sites are numbered by element in the order of the structure's list, and are given only where an element's atoms differ by 0.05 e or more.", "A Bader charge is not an oxidation state: in a salt it's usually smaller, and in an alloy it also counts how the atoms share the space.", "Our own script averages the atoms' charges, and gives any maximum of the density on a bond between two like atoms of a non-metal or metalloid to those atoms.", "The values leave out spin–orbit coupling.", "The remaining notes are on the crystal's structure and ground state.", "In a crystal of molecules, the gap in r²SCAN+rVV10 was typically 35 to 45% narrower than by G₀W₀ in our tests."], "values": {"mean_charges_e": {"Os": 1.87, "C": 0.23, "N": -0.77, "H": 0.16, "Cl": -0.58}, "charges_of_unlike_sites_e": {"C1": 0.0, "C2": 0.0, "C3": 0.47, "C4": 0.45, "N1": -0.53, "N2": -0.8, "N3": -0.85, "H1": 0.1, "H2": 0.04, "H3": 0.52, "H4": 0.14, "H5": 0.06, "H6": 0.07, "Cl1": -0.69, "Cl2": -0.53}, "mean_basin_volumes_Å3": {"Os": 12.6, "C": 10.2, "N": 12.6, "H": 5.8, "Cl": 29.6}}, "structure": {"cell": {"a": 9.885, "b": 15.028, "c": 8.66, "beta": 96.46}, "sites": [["Os", "4e", 0, 0.1751, 0.25], ["C", "8f", 0.1146, 0.3451, 0.9228], ["C", "8f", 0.1556, 0.4617, 0.1472], ["C", "8f", 0.1936, 0.4021, 0.0227], ["C", "8f", 0.2021, 0.3095, 0.8241], ["N", "4e", 0, 0.2838, 0.25], ["N", "8f", 0.1721, 0.1581, 0.1381], ["N", "8f", 0.1792, 0.1029, 0.0165], ["H", "8f", 0.0077, 0.3317, 0.9239], ["H", "8f", 0.0452, 0.4659, 0.1397], ["H", "8f", 0.0952, 0.0699, 0.9662], ["H", "8f", 0.1833, 0.2632, 0.7287], ["H", "8f", 0.1943, 0.4368, 0.2624], ["H", "8f", 0.198, 0.4719, 0.6353], ["Cl", "4e", 0, 0.0026, 0.25], ["Cl", "8f", 0.1348, 0.154, 0.4896]], "relaxed_in": "r²SCAN+rVV10", "starting_structure": "a measured one from the Crystallography Open Database"}, "ground_state": {"method": "r²SCAN+rVV10", "program": "our DFT code", "energy_above_hull_meV_per_atom": 285, "magnetic_order": "none"}, "notes_on_the_results": {"notes": ["The remaining notes are on the crystal's structure and ground state.", "Its volume ends 6% smaller than in the measured structure from which it began. The calculation leaves out thermal and zero-point expansion."]}, "run_times": {"this_property": ["Our DFT code, r²SCAN+rVV10 single point with Bader charges (58 atoms, 72 k-points): 22 s on 16 vCPUs (AMD EPYC)."]}}